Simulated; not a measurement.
{"formula": "AgSbO(SeO3)2", "space_group": "Cmcm", "property": "large polarons", "method": {"name": "r²SCAN+rVV10, by Fröhlich's model and Feynman's solution of it, from the band masses, the Born charges and the vibrations at Γ, with the response to a field in r²SCAN", "program": "dft", "known_error": "In our tests on six simple semiconductors and halides, the electrons' coupling lay within 20% of the value that follows from measurements in five (listed by Devreese, arXiv:cond-mat/0004497) and was half of it in CuCl (whose measured phonon we took from memory), and holes, edges of d or f bands and compounds of Pb, Bi or Po weren't tested."}, "notes": ["Spin–orbit coupling is left out. Where an edge is made of the levels of Sb or Se, other than s levels, it can change that carrier's mass severalfold, and the other values change with the mass.", "Masses are in electron masses, at the polar phonons' energy from each band edge, and α is the Fröhlich coupling. The model leaves out short-range forces, which can trap a carrier whatever its α.", "Here k is in the reciprocal vectors of the cell that is given.", "The remaining notes are on the crystal's structure and ground state.", "r²SCAN+rVV10 puts Cu's and Ag's filled d levels too high, so such a compound's gap is typically 0.8 to 1.5 eV too narrow, and can close."], "caution": "Some of these results are doubtful; see the notes after them.", "structure": {"cell": {"a": 10.713, "b": 7.802, "c": 7.149}, "sites": [["Ag", "4a", 0, 0, 0], ["Sb", "4b", 0, 0.5, 0], ["Se", "8g", 0.2122, 0.2418, 0.25], ["O", "4c", 0, 0.5945, 0.25], ["O", "8g", 0.1516, 0.046, 0.25], ["O", "16h", 0.1305, 0.3252, 0.056]], "relaxed_in": "r²SCAN+rVV10", "starting_structure": "a guess, made by putting other elements into another crystal's structure, and relaxing or resizing it with learned potentials"}, "values": {"electron_frohlich_coupling": null, "electron_polaron_binding_meV": null, "electron_polaron_mass_m_e": null, "hole_frohlich_coupling": null, "hole_polaron_binding_meV": null, "hole_polaron_mass_m_e": null, "mean_longitudinal_polar_phonon_meV": null}, "ground_state": {"method": "r²SCAN+rVV10", "program": "dft", "energy_above_hull_meV_per_atom": 0, "magnetic_order": "none"}, "notes_on_the_results": {"notes": ["A vibration at Γ is too near zero to tell whether the crystal would distort. It lies at 26i cm⁻¹, and its kinetic energy is 97% O.", "ε∞ is 4.03. What follows is for the undistorted crystal, and leaves out any vibration that stays imaginary with the long wave's own field. By the others, 1/ε∞ − 1/ε₀, as a mean over directions, is 0.155. The longitudinal polar modes that screen most lie between 10 and 106 meV. One mean stands for them only roughly. Of all this, only ε∞ counts as a value.", "Electrons, at the zone-boundary point k = (1, 0, 0): the conductivity mass is 0.97, and α uses ⟨√m⟩² = 1.0. Summed over the polar modes, α is 2.91, and with a mean phonon of 47 meV the length √(ħ/2mω) is 9.0 Å. The polaron is bound by 142 meV, and its mass is 1.8. Another valley at a point near k = (0, 0.36, 0.44), 0.05 eV further from the gap, is left out. None of these numbers for the electrons counts as a value, since the crystal may distort.", "Holes, at the zone-boundary point k = (1, 0, 0): the conductivity mass is 3.4, and α uses ⟨√m⟩² = 3.4. Summed over the polar modes, α is 5.26, and with a mean phonon of 47 meV the length √(ħ/2mω) is 4.9 Å. The polaron is bound by 269 meV, and its mass is 16. So heavy a carrier, with so short a length, may really be a small polaron, which this model doesn't describe. Another valley at Γ, 0.09 eV further from the gap, is left out. None of these numbers for the holes counts as a value, since the crystal may distort."]}, "run_times": {"this_property": ["r²SCAN+rVV10 finite-difference Γ-point phonons with their ground state (22 atoms, 48 k-points): 74 s on 16 vCPUs (AMD EPYC).", "r²SCAN DFPT permittivity and Born charges with their ground state (22 atoms, 48 k-points, further k-points of its own for the field's response): 31 s on 16 vCPUs (AMD EPYC).", "r²SCAN+rVV10 single point with band energies (22 atoms, 36 k-points, bands at 56 k-points): 20 s on 16 vCPUs (Intel Xeon).", "r²SCAN+rVV10 single point with band energies, 6 runs (22 atoms, 36 k-points): from 16 s (bands at 4 k-points) to 22 s (bands at 7 k-points) on 4 vCPUs (Intel Xeon), summing to 1.9 min.", "Together these used 41 vCPU-minutes."]}}